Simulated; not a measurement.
{"formula": "La2Rh3GaSi4", "space_group": "P-4m2", "property": "electric field gradients and quadrupole couplings", "method": {"name": "r²SCAN", "program": "dft", "known_error": "In our tests on 74 crystals, 83 quadrupole couplings of various elements lay typically 10% from the measured ones, and within 25% four times in five, though small ones can be far off."}, "notes": ["The gradients are for atoms at rest. Vzz is the tensor's principal value of largest size. A coupling is the size of eQVzz/h, for the isotope's tabulated quadrupole moment Q (Stone, IAEA, INDC(NDS)-0833, 2021). A site's number counts its element's sites in the structure's order."], "values": {"sites": {"La": {"Vzz_1e21_V_per_m2": 6.26, "asymmetry": 0.77, "isotope": "139La", "quadrupole_coupling_size_MHz": 31.2, "highest_NQR_line_MHz": 6.27}, "Rh1": {"Vzz_1e21_V_per_m2": -3.06, "asymmetry": 0.0}, "Rh2": {"Vzz_1e21_V_per_m2": 1.2, "asymmetry": 0.11}, "Ga": {"Vzz_1e21_V_per_m2": -5.33, "asymmetry": 0.0, "Vzz_axis": "along c", "isotope": "69Ga", "quadrupole_coupling_size_MHz": 22.0, "highest_NQR_line_MHz": 11.0}, "Si1": {"Vzz_1e21_V_per_m2": -2.61, "asymmetry": 0.0}, "Si2": {"Vzz_1e21_V_per_m2": -2.2, "asymmetry": 0.0}, "Si3": {"Vzz_1e21_V_per_m2": 1.76, "asymmetry": 0.61}}}, "structure": {"cell": {"a": 4.217, "c": 10.069}, "sites": [["La", "2g", 0, 0.5, 0.2557], ["Rh", "1a", 0, 0, 0], ["Rh", "2g", 0, 0.5, 0.6195], ["Ga", "1b", 0.5, 0.5, 0], ["Si", "1c", 0.5, 0.5, 0.5], ["Si", "1d", 0, 0, 0.5], ["Si", "2g", 0, 0.5, 0.8599]], "relaxed_in": "r²SCAN", "starting_structure": "a calculated one from the Alexandria database"}, "ground_state": {"method": "r²SCAN", "program": "dft", "energy_above_hull_meV_per_atom": 60, "magnetic_order": "none"}, "notes_on_the_results": {"notes": ["By Löwdin's projections, Ga's p orbital along the axis of Vzz holds 0.81 electrons, and the two across it 0.74 each on average. These counts move charge from anions to cations, so they compare only between sites with like neighbours, and to about 0.03 electron. In our tests an imbalance of under 0.2 electron followed the gradient poorly.", "At La, Rh1, Rh2, Si1, Si2 and Si3, a coarser mesh of k-points may change the gradient by up to a quarter, or by 0.04 × 10²¹ V/m² where it is small."]}, "run_times": {"this_property": ["r²SCAN single point with electric field gradients (10 atoms, 2,250 k-points): 24 s on 16 vCPUs (AMD EPYC).", "r²SCAN single point with electric field gradients (10 atoms, 1,024 k-points): 49 s on 4 vCPUs (Intel Xeon).", "r²SCAN single point (10 atoms, 486 k-points): 37 s on 4 vCPUs (Intel Xeon).", "Together these used 12 vCPU-minutes."]}}